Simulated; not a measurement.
{"formula": "BiAtCl4", "space_group": "C2/c", "property": "relaxed structure and formation energy", "method": {"name": "r²SCAN+rVV10", "program": "dft", "known_error": "On layered crystals in our tests, it missed measured formation enthalpies by 0.08 eV per atom and volumes by 1.9% on average."}, "notes": ["A learned potential took the relaxation's first steps, and DFT finished it. No distortion of lower symmetry was looked for, except any that an order of spins or orbitals brings, so the crystal may be unstable against one.", "The values with spin–orbit coupling rest on a further run, with no atom moved. All the others leave it out. In our tests on four compounds of Pb, formation energies lay 0.12 eV per atom below measured enthalpies on average without the coupling, and 0.03 below with it.", "The hull is built from a list of measured and predicted phases of these elements, in the same method. Most of those were relaxed by a learned potential and then loosely by DFT, which in a few left the potential's cell as it was.", "A label such as Cl1 counts that element's sites, in the structure's order.", "Our list of phases has no other structure of this formula, so none was compared.", "Nearly all the compounds of At from which the hull is built are copies of like elements' compounds, so a missing competing phase is likelier than usual.", "Spin–orbit coupling, left out unless a result names it, is strong in At. In our r²SCAN tests it raised four astatides' formation energies by 0.2 eV per At atom, lowered KAtF₄'s by as much, and narrowed the astatides' gaps by up to 0.9 eV.", "Astatine has no stable isotope, so this crystal is radioactive.", "Without spin–orbit coupling, the gap in r²SCAN+rVV10 of a compound of Pb, Bi or Po can be far wider than the real one, as it is in PbTe and Bi₂Te₃.", "With spin–orbit coupling a gap in r²SCAN+rVV10 is usually too narrow, so it needn't be nearer the real one than the gap without."], "structure": {"cell": {"a": 7.85, "b": 17.862, "c": 6.803, "beta": 98.17}, "sites": [["Bi", "4e", 0, 0.0566, 0.25], ["At", "4e", 0, 0.6605, 0.25], ["Cl", "8f", 0.1746, 0.166, 0.0852], ["Cl", "8f", 0.2066, 0.0482, 0.6063]], "relaxed_in": "r²SCAN+rVV10", "before_relaxation": {"source": "a guess, made by putting other elements into another crystal's structure, with its cell estimated from like compounds, by learned potentials and a fit to DFT's volumes", "space_group": "C2/c", "cell": {"a": 7.923, "b": 18.601, "c": 6.852, "beta": 95.1}, "sites": [["Bi", "4e", 0, 0.0559, 0.25], ["At", "4e", 0, 0.6598, 0.25], ["Cl", "8f", 0.1852, 0.1624, 0.0932], ["Cl", "8f", 0.1931, 0.047, 0.5973]]}}, "values": {"formation_energy_eV_per_atom": -0.855, "energy_above_hull_meV_per_atom": 76, "band_gap_eV": 2.22, "gap_is_direct": false, "least_direct_gap_eV": 2.38, "density_g_per_cm3": 3.94, "volume_Å3_per_atom": 39.34, "magnetic_order": "none", "formation_energy_with_spin_orbit_eV_per_atom": -0.818, "band_gap_with_spin_orbit_eV": 1.27, "least_direct_gap_with_spin_orbit_eV": 1.28, "dimensions_of_bonding": 2, "is_polar": false, "nearest_neighbours_Å": {"At–Cl": 2.64, "Bi–Cl": 2.72}, "neighbours": {"Bi": "6 Cl (4 at 2.72 and 2 at 2.75 Å) [BiCl₆ octahedron, angles 87 to 98°]", "At": "2 Cl at 2.64 Å (176° apart)", "Cl1": "1 At at 2.64 Å and 1 Bi at 2.72 Å (At–Cl–Bi 108°)", "Cl2": "2 Bi at 2.72 and 2.75 Å (93° apart)"}, "shortest_distances_of_other_pairs_Å": {"Bi–Bi": 3.96}, "lowest_mixture_of_other_formulas": [{"formula": "BiCl3", "space_group": "Cmc2_1", "share_of_atoms": 0.667, "formation_energy_eV_per_atom": -1.23, "structure_is_from": "our own calculations"}, {"formula": "AtCl", "space_group": "P2_1/c", "share_of_atoms": 0.333, "formation_energy_eV_per_atom": -0.334, "structure_is_by_analogy": true}], "energy_above_that_mixture_meV_per_atom": 76}, "notes_on_the_results": {"notes": ["Through its 6 Cl, Bi shares edges with 2 Bi. That count leaves out At.", "The strongest bonds, judged by their lengths, form layers, and the shortest contact between those is Cl–Cl at 3.48 Å.", "The formation energy is relative to rhombohedral Bi, solid At₂ (a calculated form, as the solid has never been made) and Cl₂ molecules.", "The relaxed crystal is itself among the listed phases, one built by analogy with a form of BiICl₄.", "No moments survive from a start with parallel spins.", "The band gap is indirect, from a point near k = (0.2, 1, 0) to a point near k = (0.4, 0, −0.33). The least direct gap lies at a point near k = (0.33, 0, −0.33). Here k is in the reciprocal axes of the conventional cell."]}, "run_times": {"relaxation_and_ground_state": ["The learned potential PET-MAD, first guess at the structure, which DFT may not use (12 atoms): 12 s on 4 vCPUs (Intel Xeon).", "r²SCAN+rVV10 single point, 2 runs (12 atoms): 52 s (16 k-points) and 2.4 min (24 k-points, spin-polarised) on 4 vCPUs (Intel Xeon).", "r²SCAN+rVV10 relaxation, unconverged (12 atoms, 24 k-points, 30 steps): 7.4 min on 16 vCPUs (Intel Xeon).", "r²SCAN+rVV10 relaxation, 2 runs (12 atoms, 2 steps): 20 s (24 k-points) and 50 s (90 k-points) on 16 vCPUs (Intel Xeon).", "r²SCAN+rVV10 single point with band energies, 2 runs (12 atoms, 24 k-points): 19 s (bands at 21 k-points) and 35 s (bands at 68 k-points) on 16 vCPUs (Intel Xeon).", "r²SCAN+rVV10+SOC single point with band energies, 2 runs (12 atoms, 16 k-points): 66 s (bands at 14 k-points) and 15 min (with a search for the band edges over many further k-points) on 16 vCPUs (Intel Xeon).", "Together these used 7.0 vCPU-hours."]}}